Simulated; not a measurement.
{"formula": "K2PtS15", "space_group": "Cc", "property": "orbital make-up of the electronic states", "method": {"name": "r²SCAN+rVV10, with Löwdin's projections of the states", "program": "our DFT code", "known_error": "In our tests on 61 crystals, our DFT code and VASP agreed within 0.05 eV on a centre and 1 point on a share nine times in ten, but another choice of orbitals often changes a share by 10 to 60% of itself, and typically moves a centre by 0.1 eV, or by 0.3 for an early metal's d and 0.7 for a metal's p."}, "notes": ["Our DFT code projects the states on free atoms' orbitals, made orthogonal by Löwdin's method, and our own script averages over energy, so counts and shares are approximate.", "A shell's centre is the mean energy of the middle 80% of its filled states, over all its element's atoms, and its marks are the means around their 10% and 90% points. Its count includes its share of the bonds, so a formally empty shell has one too.", "Energies are from the valence-band top, and states are counted down to −12 eV, or −17 for K 3p and S 3p. A shell may have gaps between its marks, so its centre is a mean and needn't be a level. Weight in a distant band can pull a mark far out, and the centre too.", "The shares of the highest filled and the lowest empty state are means over any states that are degenerate with them. Those within 0.3 eV can differ, since a flatter band nearby can outweigh that state.", "The rest of the states lies in shells that aren't named, such as most elements' outer s, or in no orbital, as between the atoms. Most metals' empty p shells aren't projected on, so their neighbours' counts and shares take in part of that weight.", "These states are calculated without spin–orbit coupling, which would split Pt 5d.", "The remaining notes are on the crystal's structure and ground state.", "The gap in r²SCAN+rVV10 is typically 20 to 30% too narrow, by our tests."], "structure": {"cell": {"a": 14.998, "b": 9.765, "c": 12.235, "beta": 92.16}, "sites": [["K", "4a", 0, 0.0643, 0], ["K", "4a", 0.0979, 0.3386, 0.2425], ["Pt", "4a", 0.2224, 0.2869, 0.6036], ["S", "4a", 0.0706, 0.2897, 0.8238], ["S", "4a", 0.0912, 0.3996, 0.526], ["S", "4a", 0.1493, 0.0782, 0.6535], ["S", "4a", 0.1877, 0.376, 0.7815], ["S", "4a", 0.232, 0.0851, 0.1388], ["S", "4a", 0.2387, 0.124, 0.9714], ["S", "4a", 0.2444, 0.2074, 0.4208], ["S", "4a", 0.292, 0.4983, 0.5507], ["S", "4a", 0.3198, 0.035, 0.425], ["S", "4a", 0.3283, 0.4057, 0.1921], ["S", "4a", 0.3658, 0.1993, 0.6648], ["S", "4a", 0.3998, 0.3042, 0.8035], ["S", "4a", 0.4445, 0.4953, 0.7505], ["S", "4a", 0.4674, 0.1136, 0.2365], ["S", "4a", 0.4796, 0.1928, 0.0798]], "relaxed_in": "r²SCAN+rVV10", "starting_structure": "a calculated one from the Materials Project"}, "values": {"filled_shells": {"K 3p": {"electrons_per_atom": 6.0, "centre_eV": -13.55, "lower_mark_eV": -13.7, "upper_mark_eV": -13.4}, "Pt 5d": {"electrons_per_atom": 8.5, "centre_eV": -3.54, "lower_mark_eV": -6.1, "upper_mark_eV": -1.0}, "S 3p": {"electrons_per_atom": 4.2, "centre_eV": -3.36, "lower_mark_eV": -8.4, "upper_mark_eV": -0.5}}, "shares_within_0.3_eV_of_the_valence_band_top_percent": {"S 3p": 90, "Pt 5d": 5, "the rest": 5}, "shares_within_0.3_eV_of_the_conduction_band_bottom_percent": {"S 3p": 66, "Pt 5d": 18, "the rest": 16}, "shares_of_the_highest_filled_state_percent": {"S 3p": 91, "Pt 5d": 3, "the rest": 6}, "shares_of_the_lowest_empty_state_percent": {"S 3p": 66, "Pt 5d": 15, "the rest": 19}}, "ground_state": {"method": "r²SCAN+rVV10", "program": "our DFT code", "energy_above_hull_meV_per_atom": 15, "magnetic_order": "none"}, "notes_on_the_results": {"notes": ["The highest energy at which K 3p holds most of the states is −13.38 eV, with no empty range between that and the next filled states."]}, "run_times": {"this_property": ["Our DFT code, r²SCAN+rVV10 single point with density of states (36 atoms, 3×3×3 k-mesh, 245-point k-mesh for the density of states): 3.4 min on 16 vCPUs (AMD EPYC)."]}}